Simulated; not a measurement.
{"formula": "Li4TaNb3O12", "space_group": "R3", "property": "orbital make-up of the electronic states", "method": {"name": "r²SCAN, with Löwdin's projections of the states", "program": "our DFT code", "known_error": "In our tests on 61 crystals, our DFT code and VASP agreed within 0.05 eV on a centre and 1 point on a share nine times in ten, but another choice of orbitals often changes a share by 10 to 60% of itself, and typically moves a centre by 0.1 eV, or by 0.3 for an early metal's d and 0.7 for a metal's p."}, "notes": ["Our DFT code projects the states on free atoms' orbitals, made orthogonal by Löwdin's method, and our own script averages over energy, so counts and shares are approximate.", "A shell's centre is the mean energy of the middle 80% of its filled states, over all its element's atoms, and its marks are the means around their 10% and 90% points. Its count includes its share of the bonds, so a formally empty shell has one too.", "What a shell has below the lowest energy that is counted, as in the 2s bands of N, O and F, is left out, so its count can be short.", "Energies are from the valence-band top, and states are counted down to −12 eV. A shell may have gaps between its marks, so its centre is a mean and needn't be a level. Weight in a distant band can pull a mark far out, and the centre too.", "The shares of the highest filled and the lowest empty state are means over any states that are degenerate with them. Those within 0.3 eV can differ, since a flatter band nearby can outweigh that state.", "The rest of the states lies in shells that aren't named, such as most elements' outer s, or in no orbital, as between the atoms. Most metals' empty p shells aren't projected on, so their neighbours' counts and shares take in part of that weight.", "These states are calculated without spin–orbit coupling, which would split Ta 5d.", "The remaining notes are on the crystal's structure and ground state.", "In a wide-gap oxide of Ti, V, Nb, Ta, Mo or W, the gap in r²SCAN is typically 0 to 15% below the measured edge of absorption, by our tests."], "values": {"filled_shells": {"Ta 5d": {"electrons_per_atom": 2.3, "centre_eV": -3.28, "lower_mark_eV": -4.5, "upper_mark_eV": -1.2}, "Nb 4d": {"electrons_per_atom": 2.5, "centre_eV": -3.33, "lower_mark_eV": -4.6, "upper_mark_eV": -1.3}, "O 2p": {"electrons_per_atom": 4.9, "centre_eV": -1.88, "lower_mark_eV": -4.2, "upper_mark_eV": -0.3}}, "shares_within_0.3_eV_of_the_valence_band_top_percent": {"O 2p": 97, "Nb 4d": 1, "the rest": 2}, "shares_within_0.3_eV_of_the_conduction_band_bottom_percent": {"Nb 4d": 74, "O 2p": 15, "Ta 5d": 7, "the rest": 4}, "shares_of_the_highest_filled_state_percent": {"O 2p": 98, "the rest": 1}, "shares_of_the_lowest_empty_state_percent": {"Nb 4d": 76, "O 2p": 13, "Ta 5d": 7, "the rest": 5}}, "structure": {"cell": {"a": 5.137, "c": 27.725}, "sites": [["Li", "3a", 0, 0, 0], ["Li", "3a", 0, 0, 0.248], ["Li", "3a", 0, 0, 0.4984], ["Li", "3a", 0, 0, 0.7486], ["Ta", "3a", 0, 0, 0.3573], ["Nb", "3a", 0, 0, 0.1076], ["Nb", "3a", 0, 0, 0.6077], ["Nb", "3a", 0, 0, 0.8577], ["O", "9b", 0.0099, 0.3783, 0.4732], ["O", "9b", 0.0105, 0.6318, 0.723], ["O", "9b", 0.0101, 0.6316, 0.2232], ["O", "9b", 0.0108, 0.3799, 0.9732]], "relaxed_in": "r²SCAN", "starting_structure": "an ordered model of a disordered alloy, made by putting other elements into a structure from the Materials Project or the Crystallography Open Database and relaxing it with the learned potential PET-OMat"}, "ground_state": {"method": "r²SCAN", "program": "our DFT code", "energy_above_hull_meV_per_atom": 1, "magnetic_order": "none"}, "run_times": {"this_property": ["Our DFT code, r²SCAN single point with density of states (20 atoms, 6×6×6 k-mesh, 13×13×13 k-mesh for the density of states): 42 s on 16 vCPUs (AMD EPYC)."]}}